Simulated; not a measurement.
{"formula": "Co5Zn4", "space_group": "I4/mmm", "property": "orbital make-up of the electronic states", "method": {"name": "r²SCAN, with Löwdin's projections of the states", "program": "our DFT code", "known_error": "In our tests on 61 crystals, our DFT code and VASP agreed within 0.05 eV on a centre and 1 point on a share nine times in ten, but another choice of orbitals often changes a share by 10 to 60% of itself, and typically moves a centre by 0.1 eV, or by 0.3 for an early metal's d and 0.7 for a metal's p."}, "notes": ["Our DFT code projects the states on free atoms' orbitals, made orthogonal by Löwdin's method, and our own script averages over energy, so counts and shares are approximate.", "A shell's centre is the mean energy of the middle 80% of its filled states, over all its element's atoms, and its marks are the means around their 10% and 90% points. Its count includes its share of the bonds, so a formally empty shell has one too.", "In our tests against measurement (in arXiv:1505.05245 and arXiv:2007.11150), r²SCAN put the d states of Zn and Cd 1.6 to 3.2 eV too high.", "Energies are from the Fermi level, and states are counted down to −12 eV, or −17 for Zn 3d. A shell may have gaps between its marks, so its centre is a mean and needn't be a level. Weight in a distant band can pull a mark far out, and the centre too.", "Densities of states are of both spins, and are converged to about 5%, except beside narrow peaks and in dips. Those at the Fermi level are averaged over about 0.1 eV, so beside a steep edge they take in its tail.", "The rest of the states lies in shells that aren't named, such as most elements' outer s, or in no orbital, as between the atoms. Most metals' empty p shells aren't projected on, so their neighbours' counts and shares take in part of that weight.", "The remaining notes are on the crystal's structure and ground state.", "r²SCAN puts the magnetic metals Cr, Fe and Co too low in energy beside many of their compounds, so one that has been made can seem unstable, most of all where that element is among its competing phases.", "r²SCAN can give a metal moments that are too large, or that the real one lacks, and can choose the wrong order."], "values": {"filled_shells": {"Co 3d": {"electrons_per_atom": 7.9, "centre_eV": -2.46, "lower_mark_eV": -4.3, "upper_mark_eV": -0.7}, "Zn 3d": {"electrons_per_atom": 10.0, "centre_eV": -7.72, "lower_mark_eV": -8.3, "upper_mark_eV": -7.1}}, "states_at_the_fermi_level_per_eV_per_atom": 0.58, "mean_states_per_eV_per_atom_in_ranges_from_the_fermi_level": {"−1.5 to 0 eV": 0.82, "−0.3 to 0 eV": 0.76, "0 to 0.3 eV": 0.58, "0 to 1.5 eV": 0.66}, "shares_at_the_fermi_level_percent": {"Co 3d": 74, "Zn 3d": 1, "the rest": 25}, "states_at_the_fermi_level_per_eV_per_atom_of_its_element": {"Co 3d": 0.76, "Zn 3d": 0.014}}, "structure": {"cell": {"a": 7.712, "c": 3.64}, "sites": [["Co", "2a", 0, 0, 0], ["Co", "8h", 0.335, 0.335, 0], ["Zn", "8i", 0.3232, 0, 0]], "relaxed_in": "r²SCAN", "starting_structure": "a calculated one from the Alexandria database"}, "ground_state": {"method": "r²SCAN", "program": "our DFT code", "energy_above_hull_meV_per_atom": 98, "magnetic_order": "ferromagnetic"}, "notes_on_the_results": {"notes": ["Within 1.5 eV of the Fermi level the density of states, per eV and atom and averaged over about 0.1 eV, is highest (1.06) at −1.25 eV. Within 1.5 eV of the Fermi level it is lowest (0.43) at +0.40 eV.", "The remaining notes are on the crystal's structure and ground state.", "The search of magnetic orders also led to another form, with space group Fmmm and 12.10 Å³ per atom, which is 10 meV per atom lower, and which the energy above the hull doesn't count."]}, "run_times": {"this_property": ["Our DFT code, r²SCAN single point with density of states (9 atoms, 11×11×11 k-mesh, 20×20×20 k-mesh for the density of states, spin-polarised): 6.0 min on 16 vCPUs (Intel Xeon)."]}}